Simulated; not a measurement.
{"formula": "Fe2Pd5Pt4", "space_group": "P2/m", "property": "magnetic ground state among collinear orders", "method": {"name": "r²SCAN", "program": "dft", "known_error": "On metals of V to Ni other than oxides and halides in our tests, it told rightly whether a magnet has a net moment or is an antiferromagnet in 82 of 96, made strong magnets' net moments 14% too large on average, and gave moments to 13 of 22 that have no magnetic order. Its competing phases and elements may have used any of our builds. Put on one zero, their energies agreed within 0.13 meV per atom in nine of ten, but about one magnetic run in fifty ended in another state."}, "notes": ["The moments are spins alone, and a site's is that within a sphere whose radius is about 0.4 of its atom's shortest bond.", "A label such as Pd1 counts that element's sites, in the structure's order.", "The values with spin–orbit coupling rest on a further run, with no atom moved and the spins started along c. All the others leave it out.", "Moments that are too large can reverse the polarisation's sign, as they do in iron.", "r²SCAN puts the magnetic metals Cr, Fe and Co too low in energy beside many of their compounds, so one that has been made can seem unstable, most of all where that element is among its competing phases.", "In our tests r²SCAN made most magnetic metals' net moments too large, a few by over half. A weak moment can be several times too large, and even a large one may not be real."], "caution": "Some of these results are doubtful; see the notes after them.", "values": {"magnetic_order": "ferromagnetic", "kind_of_order_is_decided_in_this_method": true, "net_moment_μB_per_formula_unit": 9.48, "magnetisation_T": 0.67, "site_moments_μB": {"Fe": 3.37, "Pd1": 0.24, "Pd2": 0.27, "Pd3": 0.26, "Pt1": 0.44, "Pt2": 0.37}, "spin_polarisation_at_fermi_level_percent": -38, "with_spin_orbit": {"sizes_of_spin_moments_μB": {"Fe": 3.35, "Pd": 0.22, "Pt": 0.37}, "net_spin_moment_μB_per_formula_unit": 9.1}, "without_it_on_the_same_k_points": {"sizes_of_spin_moments_μB": {"Fe": 3.37, "Pd": 0.26, "Pt": 0.41}, "net_spin_moment_μB_per_formula_unit": 9.46}, "list_of_orders": [{"order": "parallel spins", "energy_meV_per_magnetic_atom": 0}, {"order": "spins opposed in none of the Fe–Fe pairs at 2.56 Å, none at 6.52 Å and half at 6.57 Å", "energy_meV_per_magnetic_atom": 9.2}, {"order": "spins opposed in none of the Fe–Fe pairs at 2.56 Å, all at 6.52 Å and none at 6.57 Å", "energy_meV_per_magnetic_atom": 9.6}, {"order": "spins opposed in none of the Fe–Fe pairs at 2.56 Å, none at 6.52 Å and all at 6.57 Å", "energy_meV_per_magnetic_atom": 18.2}, {"order": "spins opposed in all of the Fe–Fe pairs at 2.56 Å, none at 6.52 Å and all at 6.57 Å", "energy_meV_per_magnetic_atom": 67}]}, "structure": {"cell": {"a": 6.882, "b": 2.719, "c": 8.812, "beta": 94.43}, "sites": [["Fe", "2m", 0.4294, 0, 0.3613], ["Pd", "1a", 0, 0, 0], ["Pd", "2m", 0.0564, 0, 0.3106], ["Pd", "2m", 0.3247, 0, 0.8418], ["Pt", "2n", 0.2457, 0.5, 0.5633], ["Pt", "2n", 0.319, 0.5, 0.1192]], "relaxed_in": "r²SCAN", "starting_structure": "a calculated one from the Alexandria database"}, "ground_state": {"method": "r²SCAN", "program": "dft", "energy_above_hull_meV_per_atom": 86}, "notes_on_the_results": {"notes": ["By their coarse meshes of k-points, the list's energies can be several meV off.", "The polarisation is averaged over about 0.1 eV, and is negative since it favours the minority spin.", "This is the lowest state found from 19 collinear starts. The list's distances and energies, per Fe, are from rougher runs with fewer k-points, on the structure relaxed from parallel spins. With the two compared states relaxed and with the full k-points, the best other state of short period (spins opposed in none of the pairs at 2.56 Å, all at 6.52 Å and none at 6.57 Å) lies 8.7 meV per Fe higher. An order that turns over less often, as with two layers up and two down, or unevenly, as with one spin in four, lies closer to parallel spins, at +8.2 meV per Fe with the full k-points, but isn't counted as the best other state. The list leaves out further states, from +31 up."]}}